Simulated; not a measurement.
{"formula": "YSc3Ir4", "space_group": "P4/mmm", "property": "plasma frequency and Fermi velocity", "method": {"name": "r²SCAN", "program": "The DFT code and BoltzTraP2 26.3.1", "known_error": "In our tests on 28 metals, its plasma frequencies missed the measured ones by 13% in the median and were mostly too high, most of all in the magnets Fe and FeSn, at 1.7 and 2.6 times the measured."}, "notes": ["BoltzTraP2 interpolated the bands from 913 irreducible k-points. The sums over the Fermi surface are at 300 K, without spin–orbit coupling. The plasma frequency is Drude's, unscreened. All electrons are taken to have one mean free path λ, which isn't calculated. Correlations that make electrons heavier are left out."], "structure": {"cell": {"a": 4.559, "c": 6.703}, "sites": [["Y", "1a", 0, 0, 0], ["Sc", "1b", 0, 0, 0.5], ["Sc", "1c", 0.5, 0.5, 0], ["Sc", "1d", 0.5, 0.5, 0.5], ["Ir", "4i", 0, 0.5, 0.2611]], "relaxed_in": "r²SCAN", "starting_structure": "a calculated one from the Alexandria database"}, "values": {"plasma_frequency_eV": 4.86, "rms_fermi_velocity_1e5_m_per_s": 7.47, "resistivity_times_mean_free_path_1e-16_ohm_m2": 16.9, "lowest_plasma_frequency_eV": 4.09, "highest_plasma_frequency_eV": 6.11, "resistivity_times_mean_free_path_along_best_axis_1e-16_ohm_m2": 9.51, "resistivity_times_mean_free_path_along_worst_axis_1e-16_ohm_m2": 27.5}, "ground_state": {"method": "r²SCAN", "program": "dft", "energy_above_hull_meV_per_atom": 39, "magnetic_order": "none"}, "notes_on_the_results": {"notes": ["The plasma frequency is 4.09 eV in the ab plane and 6.11 along c, with a root mean square of 4.86. On their own k-mesh, these sums have 0.28 states per eV and atom at the Fermi level.", "The resistivity times λ is 27.5 × 10⁻¹⁶ Ω m² in the ab plane and 9.51 along c, with a harmonic mean of 16.9."]}, "run_times": {"this_property": ["r²SCAN single point with band energies, 2 runs (8 atoms, 288 k-points): 13 s (bands at 60 k-points) and 13 s (bands at 144 k-points) on 4 vCPUs (AMD EPYC).", "r²SCAN single point with band energies, 5 runs (8 atoms, 288 k-points): from 8 s (bands at 356 k-points) to 17 s (bands at 913 k-points) on 16 vCPUs (AMD EPYC), summing to 56 s.", "BoltzTraP2, band interpolation and Boltzmann transport, 4 runs (8 atoms, 8 bands): from 13 s (60 irreducible k-points) to 16 s (913 irreducible k-points) on 4 vCPUs (AMD EPYC), summing to 57 s.", "Together these used 20 vCPU-minutes."]}}